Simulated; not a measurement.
{"formula": "Zn3BeS4", "space_group": "I-42m", "property": "point defect", "of": {"defect": "Zn on Be's site"}, "method": {"name": "HSE06 supercell at one k-point, with the atoms held where r²SCAN left them after a search in PBEsol, and corrected for its size", "program": "VASP 6.6.1, with our DFT code for the band gap and the permittivities, and pydefect 0.10.1 for the correction", "known_error": "This sort of defect wasn't checked systematically, but donors' levels deeper than 0.1 eV were 0.3 eV from measured ones on average, and anion vacancies' 0.5 eV."}, "notes": ["Charges from +2 to −2 were calculated, in a supercell of 48 atoms whose images lie 9.8 Å apart. There, at one mean-value k-point, away from Γ, VASP relaxed 14 defect structures with PBEsol, and then, with r²SCAN, the best at each charge that the defect held. A relaxation stops, often at its first step in the second functional, once it is predicted to gain under 4 meV more in the first or 8 meV in the second, and that gain is counted. One that runs out of steps may have up to 50 meV left. The size correction (after Kumagai and Oba) uses a static permittivity of 8.2 to 8.3 by axis.", "An electron that might trap itself beside it wasn't sought. Only the nearest neighbours are listed, so longer bonds may be left out.", "The remaining notes are on the crystal's structure and ground state.", "The gap in r²SCAN is typically 20 to 30% too narrow, by our tests."], "caution": "Some of these results are doubtful; see the notes after them.", "structure": {"cell": {"a": 5.262, "c": 10.485}, "sites": [["Zn", "2a", 0, 0, 0], ["Zn", "4d", 0, 0.5, 0.25], ["Be", "2b", 0, 0, 0.5], ["S", "8i", 0.2329, 0.2329, 0.382]], "relaxed_in": "r²SCAN", "starting_structure": "a calculated one from the Alexandria database"}, "values": {"host_band_gap_eV": 4.0, "stable_charges": [0], "transition_levels": []}, "ground_state": {"method": "r²SCAN", "program": "our DFT code", "energy_above_hull_meV_per_atom": 12, "magnetic_order": "none"}, "notes_on_the_results": {"notes": ["VASP then ran HSE06 on two of the defect's structures and on the perfect cell, with the atoms held. Those are the states that were stable in r²SCAN or might become so, and the hybrid hasn't tested any other charge. The valence-band top is the perfect cell's highest level, moved by r²SCAN's step from its k-point to the true top, and the gap of 4.0 eV is HSE06's by our DFT code.", "The defect is neutral at every Fermi level, with no level found in the gap. No positive state was found to be stable in the gap. No negative state was found to be stable in the gap (though the crossing (0/−2) lies only 0.21 eV inside the conduction band).", "Counting from the valence-band top, the study from r²SCAN's energies, in the same gap, has no level in the gap.", "At a charge of 0, it has 4 S at 2.30 Å, where Be had 4 S at 2.13 Å.", "HSE06 often makes so wide a gap too narrow, by a few tenths of an eV or, in the widest, by over 2 eV, so levels may lie further from one edge or both than is given, and one just inside the true gap may be missed."]}, "run_times": {"this_property": ["Our DFT code, r²SCAN single point (8 atoms, 75 k-points): 5 s on 4 vCPUs (AMD EPYC).", "Our DFT code, HSE06 single point with band energies (8 atoms, 32 k-points, bands at 1 k-point): 16 s on 16 vCPUs (AMD EPYC).", "Our DFT code, r²SCAN single point with band energies (8 atoms, 147 k-points, bands at 4 k-points): 6 s on 4 vCPUs (AMD EPYC).", "Our DFT code, r²SCAN DFPT Γ-point phonons, permittivity and Born charges with their ground state (8 atoms, 75 k-points, further k-points of its own for the field's response): 39 s on 4 vCPUs (AMD EPYC).", "pydefect, finite-size charge corrections, 17 runs: 1 to 3 s each on 4 vCPUs (AMD EPYC), summing to 29 s.", "Its runs, timed or not, include those on the perfect crystal, and the semilocal search for the defect's structures."]}}